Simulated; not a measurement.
{"formula": "Y6Al2CO", "space_group": "Fm-3m", "property": "relaxed structure and formation energy", "method": {"name": "r²SCAN", "program": "dft", "known_error": "On alloys and other crystals with few anions or none in our tests, it missed measured formation enthalpies by 0.05 eV per atom and volumes by 1.5% on average. Its competing phases and elements may have used one too. Put on one zero, their energies agreed within 0.13 meV per atom in nine of ten, but about one magnetic run in fifty ended in another state."}, "notes": ["A learned potential took the relaxation's first steps, and DFT finished it. No distortion of lower symmetry was looked for, except any that an order of spins or orbitals brings, so the crystal may be unstable against one.", "The hull is built from a list of measured and predicted phases of these elements, in the same method. Most of those were relaxed by a learned potential and then loosely by DFT, which in a few left the potential's cell as it was.", "In our tests the cohesive energies of 22 transition metals missed by 0.4 eV per atom on average, and a compound carries its elements' errors in proportion.", "The states at the Fermi level are averaged over about 0.1 eV.", "Our list of phases has no other structure of this formula, so none was compared."], "values": {"formation_energy_eV_per_atom": -1.053, "energy_above_hull_meV_per_atom": 0, "cohesive_energy_eV_per_atom": 5.29, "band_gap_eV": 0.0, "states_at_fermi_level_per_eV_per_atom": 0.41, "unenhanced_sommerfeld_coefficient_mJ_per_K2_per_mol_of_atoms": 0.96, "density_g_per_cm3": 4.62, "volume_Å3_per_atom": 22.1, "magnetic_order": "none", "dimensions_of_bonding": 3, "is_polar": false, "nearest_neighbours_Å": {"Y–C": 2.39, "Y–O": 2.41, "Y–Al": 3.39}, "neighbours": {"Y": "1 C at 2.39 Å, 1 O at 2.41 Å (C–Y–O 180°), 8 Y (4 at 3.38 and 4 at 3.41 Å) and 4 Al at 3.39 Å", "Al": "12 Y at 3.39 Å [cuboctahedron]", "C": "6 Y at 2.39 Å [CY₆ octahedron]", "O": "6 Y at 2.41 Å [OY₆ octahedron]"}, "lowest_mixture_of_other_formulas": [{"formula": "Y3AlC", "space_group": "Pm-3m", "share_of_atoms": 0.5, "formation_energy_eV_per_atom": -0.534, "structure_is_from": "the Materials Project"}, {"formula": "Y2Al", "space_group": "Pnma", "share_of_atoms": 0.3, "formation_energy_eV_per_atom": -0.336, "structure_is_from": "the Materials Project"}, {"formula": "Y2O3", "space_group": "Ia-3", "share_of_atoms": 0.167, "formation_energy_eV_per_atom": -3.871, "structure_is_from": "the Materials Project"}, {"formula": "Y", "share_of_atoms": 0.033}], "energy_above_that_mixture_meV_per_atom": -40}, "structure": {"cell": {"a": 9.597}, "sites": [["Y", "24e", 0.2489, 0, 0], ["Al", "8c", 0.25, 0.25, 0.25], ["C", "4a", 0, 0, 0], ["O", "4b", 0.5, 0.5, 0.5]], "relaxed_in": "r²SCAN", "before_relaxation": {"source": "a calculated one from the Alexandria database", "space_group": "Fm-3m", "cell": {"a": 9.63}, "sites": [["Y", "24e", 0.2487, 0, 0], ["Al", "8c", 0.25, 0.25, 0.25], ["C", "4a", 0, 0, 0], ["O", "4b", 0.5, 0.5, 0.5]]}}, "notes_on_the_results": {"notes": ["The formation energy is relative to hcp Y (ferromagnetic in r²SCAN, unlike the real metal; the moments lower it by about 40 meV per atom), fcc Al, graphite and O₂ molecules.", "The relaxed crystal is itself among the listed phases, one from Alexandria.", "No lower state came from starting with parallel spins. The first, coarse run had moments, which died in the relaxation."]}, "run_times": {"relaxation_and_ground_state": ["The learned potential PET-MAD, first guess at the structure, which DFT may not use (10 atoms): 22 s on 4 vCPUs (AMD EPYC).", "r²SCAN single point, 5 runs (10 atoms): from 6 s (6×6×6 k-mesh, light settings) to 15 s (6×6×6 k-mesh, spin-polarised, light settings) on 4 vCPUs (AMD EPYC), summing to 57 s.", "r²SCAN relaxation, 2 runs (10 atoms, 6×6×6 k-mesh, spin-polarised, 5 steps): 12 to 17 s each on 16 vCPUs (AMD EPYC).", "r²SCAN single point with band energies (10 atoms, 6×6×6 k-mesh, bands at 45 k-points): 11 s on 4 vCPUs (AMD EPYC).", "Together these used 14 vCPU-minutes."]}}